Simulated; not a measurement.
{"material": "amorphous SiO₂/largely crystalline HfO₂ with an oxide layer of 75% Nb and 25% B", "family": "dipole layers between amorphous silica and largely crystalline hafnia", "design": {"dopant": "Nb", "codopant": "B", "share": 25}, "added_cations_1e14_per_cm2": {"B": 1.81, "Nb": 5.44}, "method": "Learned potentials made this structure. NEP89 quenched the two films, and PET-MAD relaxed them, and then, with every mass set to 25 u, melted the middle of the stack at 5000 K, held it at 3200 K for 4.5 ps, cooled it to 1400 K in 9 ps and then to 100 K, and relaxed it. r²SCAN at 500 eV (PAW, Γ point, dipole correction) then relaxed it for up to 12 steps, towards 0.12 eV/Å. Atoms tagged 0 stayed where the potentials put them, and those tagged 2 moved as one body. The undoped stacks' and crystalline oxides' values were calculated beforehand in the DFT code, with the same PAW files. A threshold shift is the vacuum step of a blank, which is the same stack with a layer of HfO₂, less this stack's.", "check_against_measurements": "This method missed its check: for six elements, differences between mean shifts were 0.32 V off, where 0.25 was allowed and predicting no change gives 0.44. That supports a large change's direction, and not its size. The other quantities are unchecked. No measured shift was compared for B. No measured shift was compared for Nb.", "limits": "There is no silicon channel, gate metal or fixed charge, and the layer was put at the interface by hand. The potentials have no explicit long-range electrostatics. PET-MAD's energies favour large dipoles more than r²SCAN's do, so it probably exaggerates differences between layers. The slab's free faces can set its gap. The melt's height is fixed by an assumed volume for each oxide, which the added thickness mostly repeats.", "note": "This is one small glass. Its step scatters from glass to glass by 0.6 to 1.2 V, depending on the layer, so only the mean of many is a prediction. A state's shares are as the DFT code divides it among the atoms, and another division would give other shares.", "zero_of_the_shifts": "The blank only adds HfO₂ to HfO₂, which should shift nothing, yet its vacuum step lies 0.26 ± 0.05 V from that of the stack with no layer, for an unknown cause. So the zero of these shifts is unsure by about that much, and those from the blank were mostly more negative than the measured ones. This layer's mean shift is negative from the blank and positive from the stack with no layer, so the calculation doesn't show which way it moves a threshold.", "threshold_shift_of_all_cells_V": {"mean": -0.247, "standard_error": 0.063, "cells": 122, "mean_from_the_stack_with_no_layer": 0.011}, "r2SCAN": {"vacuum_step_hafnia_less_silica_eV": -0.87, "slab_gap_eV": 3.145, "highest_filled_state_shares": {"Si": 0.0, "O": 0.94, "Hf": 0.04, "Nb": 0.0, "B": 0.01}, "lowest_empty_state_shares": {"Si": 0.02, "O": 0.3, "Hf": 0.02, "Nb": 0.66, "B": 0.0}, "threshold_shift_V": -1.223, "largest_force_left_eV_per_angstrom": 0.095, "dopants": {"B": {"effective_coordination_number": 2.97, "oxygen_bond_angstrom": 1.376, "share_of_its_oxygens_on_Si": 0.0, "share_of_its_oxygens_on_Hf": 1.0}, "Nb": {"effective_coordination_number": 4.87, "oxygen_bond_angstrom": 1.923, "share_of_its_oxygens_on_Si": 0.36, "share_of_its_oxygens_on_Hf": 0.57}}, "Si_O_Si_bridges": 43, "oxygens_on_one_Si": 10, "O_O_bonds": 0}, "structure_from_the_learned_potentials": {"cell_angstrom": [10.5, 10.5, 30.0], "elements": "Si O Si Si Si O O O O Si O O Si O O O O O Si O O Si O O Si Si O Si O Si O O O O Si O O Si O Si O O O Si Si O Si Si Si O Si O O O Si O O O O O O O O Si O O O O O Si O O O Hf Hf Hf Hf Hf Hf O Hf O Hf O O O O O Hf Hf O O O O Hf O O O Hf O O O O O Hf O O O O Hf Hf Hf Hf O O O O O O O O Hf O Hf O O O Hf O O O O Hf O O O O Hf O Hf O O Hf O O O O O Nb O O O B Nb Nb O O O O B O Nb O Nb Nb O O O O O", "tags": "11110110001110111110001100100110001001000111100100111100011001000011011112122121111121212221122221111212121121221211221111211221112211222222122211111111111111111111111111", "positions_angstrom": [[0.524, 6.585, 11.062], [8.901, 9.8, 12.64], [7.716, 8.769, 12.206], [2.205, 7.041, 9.601], [8.864, 7.868, 6.598], [10.242, 2.626, 12.209], [1.248, 5.715, 9.867], [5.533, 2.681, 6.935], [7.373, 4.471, 6.295], [2.384, 2.802, 9.151], [3.486, 8.867, 12.855], [9.239, 4.068, 10.478], [4.577, 4.734, 11.998], [10.433, 10.126, 8.826], [4.473, 9.93, 10.664], [9.143, 1.453, 10.049], [9.697, 7.267, 10.474], [3.362, 1.768, 9.937], [8.296, 7.43, 9.672], [9.747, 3.645, 5.646], [7.304, 3.575, 8.739], [9.928, 2.061, 6.026], [5.68, 5.509, 12.917], [10.152, 9.343, 15.016], [4.35, 5.27, 9.055], [6.373, 3.944, 7.446], [1.761, 7.706, 11.048], [0.784, 9.171, 7.814], [3.167, 4.187, 8.936], [1.839, 5.458, 13.286], [1.519, 4.047, 14.029], [6.188, 0.344, 5.916], [8.029, 0.079, 7.762], [1.421, 7.861, 8.5], [10.052, 2.688, 10.612], [2.064, 2.247, 7.687], [4.922, 0.519, 8.269], [5.621, 1.972, 12.396], [10.311, 8.581, 6.677], [8.949, 4.845, 6.428], [3.718, 6.763, 9.135], [2.201, 6.794, 14.134], [7.923, 7.423, 13.1], [8.417, 4.626, 9.24], [4.692, 0.844, 9.863], [1.906, 10.106, 7.131], [2.13, 1.106, 6.554], [9.858, 10.407, 13.827], [5.07, 1.144, 6.769], [5.334, 5.141, 7.787], [4.686, 9.756, 12.271], [6.141, 9.034, 12.648], [5.857, 1.589, 10.781], [7.635, 5.957, 9.723], [7.746, 10.481, 6.156], [3.649, 1.097, 5.971], [9.071, 6.394, 5.923], [5.063, 4.987, 10.48], [4.569, 3.198, 12.397], [9.815, 1.931, 7.655], [0.899, 1.515, 5.556], [4.784, 0.7, 12.983], [9.45, 4.824, 7.985], [9.256, 0.728, 8.594], [8.181, 7.773, 8.083], [7.981, 8.925, 5.716], [3.085, 5.287, 12.251], [0.81, 0.67, 13.631], [8.751, 1.072, 5.439], [3.213, 8.049, 14.229], [7.592, 8.571, 10.591], [1.011, 2.831, 9.977], [1.773, 0.882, 21.013], [7.022, 9.082, 24.132], [5.214, 7.458, 19.528], [8.772, 6.498, 23.033], [5.269, 1.246, 23.03], [3.534, 4.764, 20.494], [5.269, 6.496, 23.034], [5.416, 6.133, 20.99], [7.038, 4.673, 20.49], [10.365, 6.525, 18.905], [7.033, 10.01, 17.147], [5.194, 3.61, 20.813], [1.768, 10.377, 24.501], [7.0, 3.08, 19.092], [0.024, 5.09, 22.554], [3.514, 6.366, 19.336], [0.021, 9.085, 24.133], [1.769, 6.496, 23.037], [0.017, 10.339, 22.549], [1.905, 3.717, 20.029], [1.614, 6.188, 20.862], [3.518, 10.334, 22.546], [0.02, 3.833, 24.135], [7.021, 2.36, 22.743], [1.768, 2.683, 24.558], [3.835, 5.111, 16.036], [5.517, 5.142, 16.982], [4.998, 8.99, 20.786], [8.675, 6.158, 20.831], [8.771, 7.934, 24.56], [2.057, 6.237, 17.169], [5.269, 10.375, 24.503], [8.528, 7.47, 18.86], [0.021, 7.615, 22.743], [0.033, 1.137, 18.969], [5.04, 7.164, 17.402], [8.768, 10.376, 24.507], [3.392, 10.232, 20.336], [8.771, 1.247, 23.032], [3.52, 9.083, 24.131], [1.776, 7.317, 18.836], [1.77, 7.936, 24.561], [8.767, 0.954, 20.951], [6.86, 6.084, 15.546], [7.022, 10.333, 22.547], [3.519, 7.609, 22.745], [4.552, 4.011, 18.432], [0.925, 8.89, 17.661], [10.321, 3.646, 18.629], [7.153, 10.148, 20.454], [0.02, 2.367, 22.74], [0.077, 10.29, 20.463], [5.249, 9.342, 16.568], [7.021, 7.609, 22.744], [8.767, 5.125, 24.504], [1.562, 2.514, 18.338], [8.846, 3.643, 20.562], [5.689, 1.116, 17.852], [5.27, 2.683, 24.557], [3.516, 5.082, 22.551], [10.462, 4.973, 20.322], [2.107, 3.841, 17.026], [7.018, 5.083, 22.549], [3.519, 2.36, 22.743], [5.268, 5.124, 24.507], [3.519, 3.831, 24.134], [8.772, 2.684, 24.56], [1.767, 1.248, 23.029], [5.419, 0.974, 20.671], [5.27, 7.934, 24.558], [7.02, 3.831, 24.132], [1.77, 5.126, 24.514], [8.397, 8.488, 17.188], [3.747, 8.814, 18.424], [7.883, 0.51, 18.744], [3.287, 1.432, 19.027], [1.126, 9.846, 16.152], [9.277, 3.571, 14.696], [0.459, 5.816, 12.468], [6.746, 8.728, 19.028], [2.63, 5.08, 16.736], [6.342, 6.831, 14.031], [0.175, 2.622, 13.978], [4.708, 7.536, 14.599], [8.602, 2.376, 17.056], [9.186, 1.244, 14.431], [7.08, 0.668, 15.55], [4.598, 8.477, 17.34], [6.898, 5.986, 18.81], [5.134, 2.254, 19.098], [6.383, 3.561, 16.018], [7.608, 2.411, 15.233], [8.846, 2.326, 18.901], [1.736, 9.008, 20.166], [1.299, 1.122, 16.585], [6.866, 2.351, 13.346], [9.012, 8.921, 20.218], [2.649, 9.075, 15.342]]}, "structure_after_r2SCAN": {"cell_angstrom": [10.5, 10.5, 30.0], "elements": "Si O Si Si Si O O O O Si O O Si O O O O O Si O O Si O O Si Si O Si O Si O O O O Si O O Si O Si O O O Si Si O Si Si Si O Si O O O Si O O O O O O O O Si O O O O O Si O O O Hf Hf Hf Hf Hf Hf O Hf O Hf O O O O O Hf Hf O O O O Hf O O O Hf O O O O O Hf O O O O Hf Hf Hf Hf O O O O O O O O Hf O Hf O O O Hf O O O O Hf O O O O Hf O Hf O O Hf O O O O O Nb O O O B Nb Nb O O O O B O Nb O Nb Nb O O O O O", "tags": "11110110001110111110001100100110001001000111100100111100011001000011011112122121111121212221122221111212121121221211221111211221112211222222122211111111111111111111111111", "positions_angstrom": [[0.508, 6.47, 11.006], [8.759, 9.732, 12.638], [7.572, 8.689, 12.253], [2.194, 7.009, 9.578], [8.864, 7.868, 6.598], [10.032, 2.579, 12.239], [1.24, 5.67, 9.769], [5.533, 2.681, 6.935], [7.373, 4.471, 6.295], [2.384, 2.802, 9.151], [3.398, 8.691, 12.848], [9.272, 4.074, 10.453], [4.592, 4.588, 11.985], [10.433, 10.126, 8.826], [4.285, 9.842, 10.616], [9.122, 1.45, 10.038], [9.691, 7.193, 10.444], [3.373, 1.769, 9.921], [8.277, 7.393, 9.671], [9.747, 3.645, 5.646], [7.304, 3.575, 8.739], [9.928, 2.061, 6.026], [5.765, 5.278, 12.882], [10.22, 8.956, 14.739], [4.35, 5.27, 9.055], [6.373, 3.944, 7.446], [1.74, 7.595, 11.047], [0.784, 9.171, 7.814], [3.167, 4.187, 8.936], [1.77, 5.238, 13.244], [1.366, 3.863, 13.997], [6.188, 0.344, 5.916], [8.029, 0.079, 7.762], [1.421, 7.861, 8.5], [10.036, 2.667, 10.633], [2.064, 2.247, 7.687], [4.922, 0.519, 8.269], [5.566, 1.763, 12.408], [10.311, 8.581, 6.677], [8.949, 4.845, 6.428], [3.718, 6.763, 9.135], [2.073, 6.584, 14.101], [7.778, 7.38, 13.221], [8.421, 4.616, 9.234], [4.636, 0.76, 9.862], [1.906, 10.106, 7.131], [2.13, 1.106, 6.554], [9.829, 10.209, 13.779], [5.07, 1.144, 6.769], [5.334, 5.141, 7.787], [4.533, 9.645, 12.226], [6.008, 9.014, 12.558], [5.842, 1.378, 10.802], [7.607, 5.928, 9.701], [7.746, 10.481, 6.156], [3.649, 1.097, 5.971], [9.071, 6.394, 5.923], [5.045, 4.947, 10.478], [4.601, 3.051, 12.347], [9.815, 1.931, 7.655], [0.899, 1.515, 5.556], [4.565, 0.586, 12.941], [9.45, 4.824, 7.985], [9.256, 0.728, 8.594], [8.181, 7.773, 8.083], [7.981, 8.925, 5.716], [3.091, 5.107, 12.288], [0.672, 0.579, 13.429], [8.751, 1.072, 5.439], [3.151, 7.786, 14.163], [7.545, 8.459, 10.632], [1.024, 2.79, 10.033], [1.436, 0.184, 20.97], [6.656, 8.353, 24.111], [4.877, 6.83, 19.489], [8.406, 5.769, 23.012], [4.903, 0.517, 23.009], [3.202, 4.14, 20.452], [4.904, 5.767, 23.013], [5.063, 5.459, 20.943], [6.659, 4.037, 20.461], [9.944, 5.824, 18.879], [6.796, 9.579, 17.041], [4.82, 2.931, 20.78], [1.403, 9.648, 24.48], [6.656, 2.463, 19.09], [-0.341, 4.36, 22.532], [3.146, 5.813, 19.352], [-0.345, 8.356, 24.111], [1.404, 5.767, 23.016], [-0.349, 9.61, 22.527], [1.615, 3.056, 19.979], [1.224, 5.493, 20.827], [3.152, 9.605, 22.525], [-0.345, 3.104, 24.113], [6.656, 1.63, 22.721], [1.402, 1.954, 24.537], [3.476, 4.416, 16.022], [5.178, 4.576, 16.931], [4.688, 8.316, 20.796], [8.302, 5.456, 20.827], [8.406, 7.205, 24.538], [1.66, 5.387, 17.229], [4.904, 9.646, 24.482], [8.167, 6.886, 18.709], [-0.344, 6.886, 22.721], [-0.333, 0.457, 18.968], [4.639, 6.582, 17.346], [8.402, 9.646, 24.486], [3.08, 9.562, 20.278], [8.406, 0.518, 23.011], [3.155, 8.354, 24.11], [1.346, 6.569, 18.806], [1.404, 7.207, 24.54], [8.421, 0.273, 20.928], [6.647, 5.628, 15.632], [6.656, 9.604, 22.526], [3.154, 6.88, 22.724], [4.226, 3.438, 18.414], [0.639, 8.05, 17.518], [9.971, 2.965, 18.689], [6.778, 9.458, 20.429], [-0.346, 1.638, 22.718], [-0.248, 9.589, 20.444], [5.12, 8.72, 16.512], [6.656, 6.88, 22.722], [8.402, 4.396, 24.483], [1.208, 1.824, 18.37], [8.469, 2.941, 20.61], [5.362, 0.599, 17.71], [4.905, 1.954, 24.536], [3.151, 4.353, 22.53], [10.057, 4.314, 20.329], [1.726, 3.026, 16.891], [6.652, 4.354, 22.528], [3.154, 1.631, 22.722], [4.902, 4.395, 24.485], [3.153, 3.102, 24.113], [8.406, 1.955, 24.539], [1.402, 0.519, 23.008], [5.088, 0.293, 20.574], [4.905, 7.205, 24.536], [6.655, 3.102, 24.111], [1.404, 4.397, 24.492], [8.139, 8.015, 17.111], [3.586, 8.364, 18.394], [7.491, -0.099, 18.769], [2.972, 0.799, 19.02], [0.99, 9.173, 16.151], [9.071, 3.25, 14.772], [0.44, 5.622, 12.356], [6.433, 8.07, 18.984], [2.261, 4.289, 16.701], [6.312, 6.517, 14.136], [0.02, 2.431, 13.996], [4.61, 7.153, 14.468], [8.266, 1.774, 17.117], [9.226, 0.921, 14.672], [6.936, 0.152, 15.401], [4.377, 7.944, 17.31], [6.537, 5.365, 18.752], [4.785, 1.644, 19.033], [6.159, 3.069, 16.005], [7.481, 1.957, 15.309], [8.493, 1.667, 19.021], [1.4, 8.341, 20.037], [1.102, 0.359, 16.748], [6.818, 1.998, 13.375], [8.702, 8.25, 20.118], [2.651, 8.719, 15.38]]}, "run_times": ["melt and quench of 2 cells with the learned potential PET-MAD, 64 runs (170 atoms): 2,084 to 5,626 s each on 4 vCPUs (AMD EPYC, Intel Xeon).", "r²SCAN relaxation, 126 runs (170 atoms): 123 to 1,141 s each on 16 vCPUs (AMD EPYC, Intel Xeon).", "HSE06 single point, 4 runs (170 atoms): 560 to 1,243 s each on 16 vCPUs (Intel Xeon)."]}